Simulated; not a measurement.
{"formula": "Rb3PtH5", "space_group": "P4/mbm", "property": "electric field gradients and quadrupole couplings", "method": {"name": "r²SCAN", "program": "dft", "known_error": "In our tests on 74 crystals, 83 quadrupole couplings of various elements lay typically 10% from the measured ones, and within 25% four times in five, though small ones can be far off."}, "notes": ["The gradients are for atoms at rest. Vzz is the tensor's principal value of largest size. A coupling is the size of eQVzz/h, for the isotope's tabulated quadrupole moment Q (Stone, IAEA, INDC(NDS)-0833, 2021). A site's number counts its element's sites in the structure's order.", "Spin–orbit coupling is left out, which can move the gradients at and beside Pt. In our tests it moved some heavy elements' by next to nothing, and Bi's in Bi₂Se₃ by over half.", "Our tests had no ²H.", "The remaining notes are on the crystal's structure and ground state.", "The gap in r²SCAN is typically 20 to 30% too narrow, by our tests."], "structure": {"cell": {"a": 7.733, "c": 5.961}, "sites": [["Rb", "2a", 0, 0, 0], ["Rb", "4h", 0.184, 0.684, 0.5], ["Pt", "2d", 0, 0.5, 0], ["H", "2b", 0, 0, 0.5], ["H", "8k", 0.3921, 0.8921, 0.1928]], "relaxed_in": "r²SCAN", "starting_structure": "a calculated one from the Materials Project"}, "values": {"sites": {"Rb1": {"Vzz_1e21_V_per_m2": -1.99, "asymmetry": 0.0, "Vzz_axis": "along c (towards a neighbouring H)", "isotope": "87Rb", "quadrupole_coupling_size_MHz": 6.42, "highest_NQR_line_MHz": 3.21}, "Rb2": {"Vzz_1e21_V_per_m2": -2.67, "asymmetry": 0.34, "Vzz_axis": "at right angles to c", "isotope": "87Rb", "quadrupole_coupling_size_MHz": 8.63, "highest_NQR_line_MHz": 4.4}, "Pt": {"Vzz_1e21_V_per_m2": null}, "H1": {"Vzz_1e21_V_per_m2": -0.039, "asymmetry": 0.0, "isotope": "2H", "quadrupole_coupling_size_MHz": 0.0027, "highest_NQR_line_MHz": 0.002}, "H2": {"Vzz_1e21_V_per_m2": 1.31, "asymmetry": 0.04, "isotope": "2H", "quadrupole_coupling_size_MHz": 0.09, "highest_NQR_line_MHz": 0.069}}}, "ground_state": {"method": "r²SCAN", "program": "dft", "energy_above_hull_meV_per_atom": 4, "magnetic_order": "none"}, "notes_on_the_results": {"notes": ["In 10²¹ V/m², Vzz comes out as +71.6 (asymmetry 0.05) at Pt. That isn't given as a value, since it's what is left of large parts that cancel, on which our codes have disagreed."]}, "run_times": {"this_property": ["r²SCAN single point with electric field gradients (18 atoms, 175 k-points): 12 s on 4 vCPUs (AMD EPYC)."]}}